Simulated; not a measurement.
{"formula": "Sc4PbC2S", "space_group": "P-6m2", "property": "Bader charges", "method": {"name": "r²SCAN, with Bader's analysis of the density", "program": "our DFT code", "known_error": "In our tests on over 100 crystals, our DFT code's and VASP's mean charges of an element differed by 0.01 e in the median, and by about 0.3 e at most, in perchlorates, where our DFT code's match a calculation with all the electrons."}, "notes": ["Sites are numbered by element in the order of the structure's list, and are given only where an element's atoms differ by 0.05 e or more.", "A Bader charge is not an oxidation state: in a salt it's usually smaller, and in an alloy it also counts how the atoms share the space.", "Our own script averages the atoms' charges, and gives any maximum of the density on a bond between two like atoms of a non-metal or metalloid to those atoms.", "Electrons between the atoms, as in an electride, count as an atom's unless the density has a maximum there.", "The values leave out spin–orbit coupling."], "values": {"mean_charges_e": {"Sc": 1.71, "Pb": -1.0, "C": -2.22, "S": -1.4}, "charges_of_unlike_sites_e": {"Sc1": 1.76, "Sc2": 1.66}, "mean_basin_volumes_Å3": {"Sc": 10.4, "Pb": 34.6, "C": 18.5, "S": 23.3}}, "structure": {"cell": {"a": 3.427, "c": 13.439}, "sites": [["Sc", "2g", 0, 0, 0.3695], ["Sc", "2h", "1/3", "2/3", 0.1896], ["Pb", "1a", 0, 0, 0], ["C", "2i", "2/3", "1/3", 0.2766], ["S", "1d", "1/3", "2/3", 0.5]], "relaxed_in": "r²SCAN", "starting_structure": "a calculated one from the Open Quantum Materials Database"}, "ground_state": {"method": "r²SCAN", "program": "our DFT code", "energy_above_hull_meV_per_atom": 0, "magnetic_order": "none"}, "run_times": {"this_property": ["Our DFT code, r²SCAN single point with Bader charges (8 atoms, 900 k-points): 38 s on 4 vCPUs (Intel Xeon)."]}}